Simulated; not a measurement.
{"formula": "Y3Co8", "space_group": "Im-3m", "property": "electric field gradients and quadrupole couplings", "method": {"name": "r²SCAN", "program": "dft", "known_error": "In our tests on 74 crystals, none a known magnet or with a U, 83 quadrupole couplings lay typically 10% from the measured ones, but small ones can be far off, and in four salts with nearly degenerate d orbitals Fe's Mössbauer splittings were mostly 1.6 to 3 times too large."}, "notes": ["The gradients are for atoms at rest. Vzz is the tensor's principal value of largest size. A coupling is the size of eQVzz/h, for the isotope's tabulated quadrupole moment Q (Stone, IAEA, INDC(NDS)-0833, 2021). A site's number counts its element's sites in the structure's order.", "The gradients are those of the magnetic state, whose order, uneven filling of the orbitals or slight distortion can give a site a gradient or an asymmetry that the structure's symmetry forbids. Where it makes a site's atoms differ, the largest is given. An NQR line leaves out the hyperfine field of that order, which would split it.", "The remaining notes are on the crystal's structure and ground state.", "r²SCAN can give a metal moments that are too large, or that the real one lacks, and can choose the wrong order."], "caution": "Some of these results are doubtful; see the notes after them.", "values": {"sites": {"Y": {"Vzz_1e21_V_per_m2": 6.63, "asymmetry": 0.0}, "Co1": {"Vzz_1e21_V_per_m2": 8.61, "asymmetry": 0.0, "Vzz_axis": "along ⟨111⟩", "isotope": "59Co", "quadrupole_coupling_size_MHz": 87.5, "highest_NQR_line_MHz": 18.7}, "Co2": {"Vzz_1e21_V_per_m2": -3.45, "asymmetry": 0.96, "Vzz_axis": "along ⟨100⟩", "isotope": "59Co", "quadrupole_coupling_size_MHz": 35.1, "highest_NQR_line_MHz": 6.76}}}, "structure": {"cell": {"a": 8.774}, "sites": [["Y", "12e", 0.2841, 0, 0], ["Co", "8c", 0.25, 0.25, 0.25], ["Co", "24h", 0, 0.3342, 0.3342]], "relaxed_in": "r²SCAN", "starting_structure": "a guess, made by putting other elements into another crystal's structure, and relaxing or resizing it with learned potentials"}, "ground_state": {"method": "r²SCAN", "program": "dft", "energy_above_hull_meV_per_atom": 0, "magnetic_order": "ferromagnetic"}, "notes_on_the_results": {"notes": ["By Löwdin's projections, Co1's d orbitals hold 7.69 electrons, and dxy + dx²−y² − (dxz + dyz)/2 − dz² is +0.06, with z along the axis of Vzz; Co2's d orbitals hold 7.77 electrons, and dxy + dx²−y² − (dxz + dyz)/2 − dz² is −0.03, with z along the axis of Vzz. These counts move charge from anions to cations, so they compare only between sites with like neighbours, and to about 0.03 electron. A positive imbalance makes Vzz more positive, but uneven p orbitals, which aren't counted, often outweigh it.", "At Y, a coarser mesh of k-points may change the gradient by up to a quarter, or by 0.04 × 10²¹ V/m² where it is small.", "Where the asymmetry is near 1, Vzz's sign and axis say little."]}, "run_times": {"this_property": ["r²SCAN single point with electric field gradients, 2 runs (22 atoms, spin-polarised): 45 s (7×7×7 k-mesh) and 70 s (500 k-points) on 16 vCPUs (Intel Xeon).", "r²SCAN single point (22 atoms, 7×7×7 k-mesh, spin-polarised): 54 s on 16 vCPUs (Intel Xeon).", "Together these used 45 vCPU-minutes."]}}